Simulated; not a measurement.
{"material": "amorphous SiO₂/largely crystalline HfO₂ with an oxide layer of 50% P and 50% W", "family": "dipole layers between amorphous silica and largely crystalline hafnia", "design": {"dopant": "W", "codopant": "P", "share": 50}, "added_cations_1e14_per_cm2": {"P": 3.63, "W": 3.63}, "method": "Learned potentials made this structure. NEP89 quenched the two films, and PET-MAD relaxed them, and then, with every mass set to 25 u, melted the middle of the stack at 5000 K, held it at 3200 K for 4.5 ps, cooled it to 1400 K in 9 ps and then to 100 K, and relaxed it. r²SCAN at 500 eV (PAW, Γ point, dipole correction) then relaxed it for up to 12 steps, towards 0.12 eV/Å. Atoms tagged 0 stayed where the potentials put them, and those tagged 2 moved as one body. The undoped stacks' and crystalline oxides' values were calculated beforehand in the DFT code, with the same PAW files. A threshold shift is the vacuum step of a blank, which is the same stack with a layer of HfO₂, less this stack's. In trials with P alone, no chain of bonds joined the silica to the hafnia in 3 of 16 cells. The shift of such a cell is that of two separate faces with the oxide between them, and not of a bonded gate stack.", "check_against_measurements": "This method missed its check: for six elements, differences between mean shifts were 0.32 V off, where 0.25 was allowed and predicting no change gives 0.44. That supports a large change's direction, and not its size. The other quantities are unchecked. No measured shift was compared for P. No measured shift was compared for W.", "limits": "There is no silicon channel, gate metal or fixed charge, and the layer was put at the interface by hand. The potentials have no explicit long-range electrostatics. PET-MAD's energies favour large dipoles more than r²SCAN's do, so it probably exaggerates differences between layers. The slab's free faces can set its gap. The melt's height is fixed by an assumed volume for each oxide, which the added thickness mostly repeats.", "note": "This is one small glass. Its step scatters from glass to glass by 0.6 to 1.2 V, depending on the layer, so only the mean of many is a prediction. A state's shares are as the DFT code divides it among the atoms, and another division would give other shares.", "zero_of_the_shifts": "The blank only adds HfO₂ to HfO₂, which should shift nothing, yet its vacuum step lies 0.26 ± 0.05 V from that of the stack with no layer, for an unknown cause. So the zero of these shifts is unsure by about that much, and those from the blank were mostly more negative than the measured ones.", "threshold_shift_of_all_cells_V": {"mean": -0.335, "standard_error": 0.097, "cells": 124, "mean_from_the_stack_with_no_layer": -0.058}, "r2SCAN": {"vacuum_step_hafnia_less_silica_eV": -0.391, "slab_gap_eV": 1.812, "highest_filled_state_shares": {"O": 0.94, "Si": 0.0, "Hf": 0.02, "P": 0.04, "W": 0.0}, "lowest_empty_state_shares": {"O": 0.37, "Si": 0.03, "Hf": 0.0, "P": 0.0, "W": 0.59}, "threshold_shift_V": -1.227, "largest_force_left_eV_per_angstrom": 0.091, "dopants": {"P": {"effective_coordination_number": 3.88, "oxygen_bond_angstrom": 1.533, "share_of_its_oxygens_on_Si": 0.2, "share_of_its_oxygens_on_Hf": 0.47}, "W": {"effective_coordination_number": 3.98, "oxygen_bond_angstrom": 1.804, "share_of_its_oxygens_on_Si": 0.35, "share_of_its_oxygens_on_Hf": 0.29}}, "Si_O_Si_bridges": 44, "oxygens_on_one_Si": 9, "O_O_bonds": 0}, "structure_from_the_learned_potentials": {"cell_angstrom": [10.5, 10.5, 31.0], "elements": "O O O O Si O Si O O O O O Si O O Si Si Si O Si Si O O O Si O Si O O Si O O O Si O O O O O Si Si O O Si O O O O O Si Si O O O O O O Si Si O Si O O O Si Si O O Si O O Si O O Hf Hf O O O O O O O O O Hf Hf O Hf O Hf Hf Hf Hf O O Hf O Hf O O O O O O O O Hf Hf O Hf Hf Hf O O O Hf O O O O O O Hf O Hf O O O O O O Hf Hf O O O Hf O O O O Hf Hf O P O O W P W P W O O O O O O O O O O P O O O O W O O O O O", "tags": "101100001101111010111001000011101101111100010001011101000000111001010010112112121122211212111222212212111212222211222221211211111212212111122212111111111111111111111111111111", "positions_angstrom": [[3.299, 7.292, 10.915], [8.443, 6.073, 8.028], [2.206, 4.194, 16.483], [4.585, 9.525, 11.593], [9.724, 2.888, 8.509], [2.887, 0.908, 8.214], [4.263, 3.494, 7.181], [10.034, 6.24, 6.018], [0.992, 9.126, 10.191], [0.282, 0.54, 11.785], [4.219, 4.968, 6.514], [9.312, 6.429, 10.663], [3.533, 1.817, 9.44], [4.92, 5.35, 10.115], [0.624, 6.176, 12.569], [7.697, 0.242, 6.039], [1.978, 3.695, 11.246], [8.454, 5.959, 6.394], [8.806, 2.092, 12.419], [1.579, 5.363, 13.619], [4.352, 6.502, 14.525], [3.634, 6.554, 8.376], [2.22, 6.694, 6.212], [0.431, 3.222, 11.42], [1.938, 1.7, 7.127], [7.77, 4.581, 5.804], [6.352, 8.117, 6.298], [4.83, 7.526, 6.154], [7.516, 4.614, 9.953], [5.606, 0.031, 10.9], [2.482, 3.907, 19.662], [3.028, 2.708, 6.425], [8.922, 8.84, 9.228], [8.848, 5.44, 9.459], [8.655, 2.882, 7.322], [9.389, 1.895, 9.8], [4.372, 7.638, 13.316], [2.662, 6.288, 14.35], [2.684, 2.302, 10.742], [10.015, 1.896, 11.32], [7.491, 9.409, 8.682], [9.236, 10.458, 5.595], [0.541, 7.594, 8.113], [0.76, 9.483, 11.755], [6.641, 9.567, 5.566], [3.904, 3.24, 8.774], [10.012, 4.357, 9.144], [6.717, 9.772, 10.039], [6.643, 8.289, 7.881], [3.476, 6.045, 9.904], [6.204, 4.85, 10.861], [2.165, 9.115, 12.482], [7.672, 0.173, 7.673], [10.044, 8.519, 12.238], [0.144, 10.117, 7.88], [0.609, 8.67, 5.711], [5.844, 3.1, 7.01], [0.024, 8.908, 8.961], [0.727, 7.261, 6.512], [7.322, 1.73, 5.487], [9.77, 6.928, 12.157], [2.37, 4.227, 12.734], [2.31, 4.938, 10.226], [1.306, 0.767, 5.955], [0.179, 10.134, 6.25], [3.586, 8.362, 12.109], [0.671, 2.4, 7.928], [6.584, 6.071, 11.887], [3.73, 6.478, 6.779], [7.495, 7.1, 5.752], [4.834, 1.032, 9.917], [7.357, 3.101, 6.393], [5.285, 5.419, 21.796], [2.226, 1.744, 20.96], [7.477, 7.149, 25.085], [1.172, 3.595, 21.34], [0.1, 7.193, 19.914], [8.625, 1.899, 25.513], [5.002, 3.585, 19.876], [8.951, 3.65, 23.7], [7.186, 1.627, 20.682], [10.267, 8.878, 21.88], [3.375, 5.395, 25.511], [0.977, 3.646, 23.507], [0.938, 8.898, 25.466], [0.826, 0.239, 21.391], [8.792, 2.092, 19.559], [8.626, 8.897, 25.513], [6.311, 3.473, 21.379], [6.226, 3.651, 23.501], [3.298, 9.106, 19.65], [3.53, 2.188, 19.426], [1.398, 7.179, 21.439], [7.477, 3.649, 25.087], [3.381, 8.902, 25.51], [6.185, 8.9, 25.454], [4.817, 8.901, 23.98], [10.307, 3.472, 19.813], [10.069, 8.9, 23.991], [3.38, 1.9, 25.509], [8.231, 6.909, 20.818], [3.696, 3.649, 23.692], [8.807, 9.937, 15.796], [4.91, 8.632, 18.396], [2.26, 9.094, 21.453], [3.701, 7.15, 23.7], [2.455, 5.372, 21.681], [4.816, 1.901, 23.98], [7.48, 0.148, 25.086], [0.936, 1.901, 25.468], [10.068, 1.9, 23.992], [2.23, 3.648, 25.09], [5.899, 0.154, 21.316], [9.602, 0.286, 20.264], [8.949, 7.152, 23.695], [6.18, 5.4, 25.457], [2.23, 7.149, 25.091], [6.227, 7.148, 23.499], [0.979, 7.152, 23.506], [5.651, 6.529, 19.546], [3.7, 0.152, 23.693], [2.939, 7.166, 19.944], [8.668, 4.597, 16.261], [2.235, 0.149, 25.092], [4.436, 0.338, 19.886], [6.362, 7.287, 21.294], [8.016, 4.088, 20.691], [10.383, 1.999, 21.962], [5.019, 1.91, 21.95], [0.932, 5.404, 25.458], [3.938, 5.587, 17.992], [8.623, 5.402, 25.51], [4.814, 5.399, 23.982], [3.854, 5.352, 20.176], [6.184, 1.902, 25.454], [4.988, 8.807, 21.77], [10.42, 5.339, 21.802], [9.453, 5.421, 19.931], [7.23, 9.2, 20.698], [8.953, 0.149, 23.701], [0.979, 0.148, 23.511], [6.228, 0.148, 23.5], [9.144, 8.736, 20.143], [10.064, 5.402, 23.986], [4.47, 4.792, 14.967], [7.23, 5.844, 13.294], [1.387, 10.086, 19.398], [2.715, 9.475, 17.597], [7.04, 2.489, 12.821], [9.275, 10.172, 17.154], [0.096, 4.331, 16.485], [1.662, 0.023, 17.907], [5.533, 7.161, 17.633], [5.868, 3.505, 11.711], [7.632, 4.364, 13.363], [0.498, 4.741, 14.67], [7.061, 7.673, 17.152], [0.426, 10.467, 17.012], [6.247, 6.337, 14.31], [4.367, 2.784, 17.391], [0.013, 2.694, 16.906], [4.558, 7.179, 16.01], [6.205, 5.017, 17.021], [7.622, 4.579, 17.464], [6.375, 0.949, 12.013], [8.125, 5.656, 18.414], [7.664, 3.208, 18.105], [8.735, 0.901, 17.904], [3.958, 4.334, 16.678], [2.234, 1.43, 17.989], [6.545, 2.167, 14.394], [8.553, 6.657, 13.252], [9.266, 8.99, 18.16], [0.165, 5.302, 17.952]]}, "structure_after_r2SCAN": {"cell_angstrom": [10.5, 10.5, 31.0], "elements": "O O O O Si O Si O O O O O Si O O Si Si Si O Si Si O O O Si O Si O O Si O O O Si O O O O O Si Si O O Si O O O O O Si Si O O O O O O Si Si O Si O O O Si Si O O Si O O Si O O Hf Hf O O O O O O O O O Hf Hf O Hf O Hf Hf Hf Hf O O Hf O Hf O O O O O O O O Hf Hf O Hf Hf Hf O O O Hf O O O O O O Hf O Hf O O O O O O Hf Hf O O O Hf O O O O Hf Hf O P O O W P W P W O O O O O O O O O O P O O O O W O O O O O", "tags": "101100001101111010111001000011101101111100010001011101000000111001010010112112121122211212111222212212111212222211222221211211111212212111122212111111111111111111111111111111", "positions_angstrom": [[3.293, 7.276, 10.9], [8.443, 6.073, 8.028], [2.238, 4.169, 16.392], [4.599, 9.499, 11.561], [9.724, 2.888, 8.509], [2.887, 0.908, 8.214], [4.263, 3.494, 7.181], [10.034, 6.24, 6.018], [1.002, 9.126, 10.18], [0.312, 0.538, 11.766], [4.219, 4.968, 6.514], [9.323, 6.432, 10.649], [3.539, 1.813, 9.438], [4.923, 5.335, 10.107], [0.675, 6.182, 12.514], [7.697, 0.242, 6.039], [1.983, 3.69, 11.229], [8.454, 5.959, 6.394], [8.815, 2.065, 12.406], [1.607, 5.36, 13.584], [4.382, 6.47, 14.492], [3.634, 6.554, 8.376], [2.22, 6.694, 6.212], [0.436, 3.219, 11.413], [1.938, 1.7, 7.127], [7.77, 4.581, 5.804], [6.352, 8.117, 6.298], [4.83, 7.526, 6.154], [7.517, 4.601, 9.934], [5.614, 0.034, 10.906], [2.589, 3.875, 19.596], [3.028, 2.708, 6.425], [8.923, 8.835, 9.219], [8.847, 5.436, 9.458], [8.655, 2.882, 7.322], [9.398, 1.89, 9.794], [4.411, 7.587, 13.267], [2.684, 6.277, 14.325], [2.681, 2.293, 10.728], [10.029, 1.888, 11.314], [7.491, 9.409, 8.682], [9.236, 10.458, 5.595], [0.541, 7.594, 8.113], [0.788, 9.482, 11.749], [6.641, 9.567, 5.566], [3.904, 3.24, 8.774], [10.012, 4.357, 9.144], [6.734, 9.789, 10.041], [6.643, 8.289, 7.881], [3.478, 6.029, 9.898], [6.21, 4.836, 10.854], [2.195, 9.107, 12.464], [7.672, 0.173, 7.673], [10.069, 8.518, 12.22], [0.144, 10.117, 7.88], [0.609, 8.67, 5.711], [5.844, 3.1, 7.01], [0.024, 8.908, 8.961], [0.727, 7.261, 6.512], [7.322, 1.73, 5.487], [9.809, 6.926, 12.136], [2.406, 4.224, 12.701], [2.307, 4.923, 10.194], [1.306, 0.767, 5.955], [0.179, 10.134, 6.25], [3.607, 8.339, 12.092], [0.671, 2.4, 7.928], [6.612, 6.061, 11.862], [3.73, 6.478, 6.779], [7.495, 7.1, 5.752], [4.838, 1.028, 9.914], [7.357, 3.101, 6.393], [5.403, 5.389, 21.717], [2.332, 1.716, 20.88], [7.62, 7.124, 25.013], [1.284, 3.572, 21.267], [0.194, 7.174, 19.838], [8.767, 1.875, 25.441], [5.104, 3.559, 19.796], [9.094, 3.626, 23.628], [7.27, 1.597, 20.593], [10.386, 8.851, 21.802], [3.517, 5.371, 25.439], [1.12, 3.622, 23.435], [1.08, 8.874, 25.394], [0.939, 0.221, 21.318], [8.894, 2.083, 19.506], [8.769, 8.873, 25.441], [6.41, 3.443, 21.303], [6.368, 3.627, 23.429], [3.37, 9.086, 19.536], [3.64, 2.162, 19.357], [1.5, 7.165, 21.357], [7.62, 3.625, 25.015], [3.523, 8.878, 25.438], [6.327, 8.876, 25.382], [4.959, 8.877, 23.908], [10.418, 3.462, 19.74], [10.211, 8.875, 23.919], [3.522, 1.875, 25.437], [8.332, 6.884, 20.766], [3.839, 3.625, 23.62], [8.851, 9.935, 15.741], [4.988, 8.606, 18.311], [2.369, 9.086, 21.354], [3.843, 7.125, 23.628], [2.566, 5.354, 21.614], [4.959, 1.877, 23.908], [7.622, 0.123, 25.014], [1.078, 1.876, 25.396], [10.21, 1.876, 23.92], [2.372, 3.623, 25.018], [5.993, 0.126, 21.234], [9.693, 0.274, 20.218], [9.092, 7.128, 23.623], [6.322, 5.376, 25.385], [2.372, 7.125, 25.019], [6.369, 7.123, 23.427], [1.121, 7.128, 23.434], [5.748, 6.505, 19.469], [3.842, 0.128, 23.621], [3.037, 7.148, 19.871], [8.706, 4.594, 16.193], [2.377, 0.124, 25.02], [4.518, 0.301, 19.808], [6.466, 7.265, 21.228], [8.136, 4.027, 20.628], [10.502, 1.985, 21.888], [5.124, 1.883, 21.87], [1.075, 5.379, 25.386], [3.986, 5.552, 17.925], [8.765, 5.378, 25.438], [4.956, 5.374, 23.91], [3.951, 5.329, 20.112], [6.326, 1.878, 25.382], [5.107, 8.784, 21.711], [10.536, 5.323, 21.723], [9.545, 5.401, 19.874], [7.322, 9.164, 20.607], [9.095, 0.125, 23.629], [1.121, 0.124, 23.439], [6.37, 0.124, 23.428], [9.241, 8.725, 20.078], [10.206, 5.378, 23.914], [4.52, 4.768, 14.88], [7.275, 5.834, 13.261], [1.446, 10.05, 19.303], [2.784, 9.476, 17.483], [7.058, 2.485, 12.818], [9.338, 10.164, 17.093], [0.132, 4.319, 16.422], [1.732, 0.014, 17.822], [5.617, 7.126, 17.573], [5.878, 3.494, 11.705], [7.68, 4.351, 13.312], [0.508, 4.726, 14.592], [7.122, 7.656, 17.042], [0.492, 10.462, 16.932], [6.314, 6.326, 14.286], [4.428, 2.774, 17.286], [0.034, 2.695, 16.892], [4.594, 7.138, 15.968], [6.271, 5.019, 16.986], [7.687, 4.567, 17.414], [6.358, 0.945, 12.033], [8.19, 5.634, 18.374], [7.734, 3.195, 18.046], [8.815, 0.887, 17.853], [3.986, 4.322, 16.6], [2.304, 1.418, 17.93], [6.581, 2.178, 14.4], [8.6, 6.639, 13.225], [9.337, 8.977, 18.088], [0.231, 5.303, 17.867]]}, "run_times": ["melt and quench of 2 cells with the learned potential PET-MAD, 64 runs (174 atoms): 2,220 to 6,675 s each on 4 vCPUs (AMD EPYC, Intel Xeon).", "r²SCAN relaxation, 128 runs (174 atoms): 137 to 687 s each on 16 vCPUs (AMD EPYC, Intel Xeon).", "HSE06 single point, 4 runs (174 atoms): 412 to 804 s each on 16 vCPUs (AMD EPYC, Intel Xeon)."]}